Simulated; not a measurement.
{"formula": "BaMo6Te3S3", "space_group": "P-6", "property": "band gap", "method": {"name": "HSE06, without phonons or spin–orbit coupling, but for the values that name the coupling", "program": "dft", "known_error": "In our tests on 27 semiconductors to which it gave under 1 eV, HSE06 missed the measured gap by 0.2 eV on average."}, "notes": ["The change that spin–orbit coupling makes to the gap is from HSE06 made self-consistent with it."], "caution": "Some of these results are doubtful; see the notes after them.", "structure": {"cell": {"a": 9.105, "c": 4.491}, "sites": [["Ba", "1a", 0, 0, 0], ["Mo", "3j", 0.1685, 0.4991, 0], ["Mo", "3k", 0.1637, 0.6648, 0.5], ["Te", "3k", 0.3299, 0.0275, 0.5], ["S", "3j", 0.0188, 0.6608, 0]], "relaxed_in": "r²SCAN+rVV10", "starting_structure": "a calculated one, made by putting other elements into a structure from the Materials Project or the Crystallography Open Database and relaxing it with the learned potential PET-OMat"}, "values": {"band_gap_eV": 0.11, "gap_type": "indirect", "valence_top_at": "H", "conduction_bottom_at": "A", "least_direct_gap_eV": 0.16, "least_direct_gap_at": "A", "band_gap_with_spin_orbit_eV": 0.11, "least_direct_gap_with_spin_orbit_eV": 0.16}, "ground_state": {"method": "r²SCAN+rVV10", "program": "dft", "energy_above_hull_meV_per_atom": 24, "band_gap_eV": 0.0, "band_gap_with_spin_orbit_eV": 0.0, "magnetic_order": "none"}, "notes_on_the_results": {"notes": ["In so narrow a gap the coupling may have inverted the bands, which this calculation doesn't check.", "The remaining notes are on the crystal's structure and ground state.", "The ground state's bands, in r²SCAN+rVV10, touch or overlap only slightly, and that functional can close a real gap."]}, "run_times": {"this_property": ["HSE06 single point with band energies, 3 runs (13 atoms): from 30 s (20 k-points, bands at 4 k-points) to 62 s (54 k-points, bands at 3 k-points) on 16 vCPUs, summing to 2.4 min.", "HSE06 single point, 2 runs (13 atoms): 16 s (20 k-points) and 23 s (54 k-points) on 16 vCPUs.", "HSE06+SOC single point (13 atoms, 54 k-points): 2.5 min on 32 vCPUs (AMD EPYC).", "HSE06+SOC single point with band energies (13 atoms, 54 k-points, bands at 3 k-points): 5.9 min on 32 vCPUs (AMD EPYC).", "Together these used 5.3 vCPU-hours."]}}